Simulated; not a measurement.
{"material": "amorphous SiO₂/largely crystalline HfO₂ with an oxide layer of 75% Ag and 25% Mg", "family": "dipole layers between amorphous silica and largely crystalline hafnia", "design": {"dopant": "Mg", "codopant": "Ag", "share": 75}, "added_cations_1e14_per_cm2": {"Ag": 5.44, "Mg": 1.81}, "method": "Learned potentials made this structure. NEP89 quenched the two films, and PET-MAD relaxed them, and then, with every mass set to 25 u, melted the middle of the stack at 5000 K, held it at 3200 K for 4.5 ps, cooled it to 1400 K in 9 ps and then to 100 K, and relaxed it. r²SCAN at 500 eV (PAW, Γ point, dipole correction) then relaxed it for up to 12 steps, towards 0.12 eV/Å. Atoms tagged 0 stayed where the potentials put them, and those tagged 2 moved as one body. The undoped stacks' and crystalline oxides' values were calculated beforehand in the DFT code, with the same PAW files. A threshold shift is the vacuum step of a blank, which is the same stack with a layer of HfO₂, less this stack's.", "check_against_measurements": "This method missed its check: for six elements, differences between mean shifts were 0.32 V off, where 0.25 was allowed and predicting no change gives 0.44. That supports a large change's direction, and not its size. The other quantities are unchecked. No measured shift was compared for Ag.", "limits": "There is no silicon channel, gate metal or fixed charge, and the layer was put at the interface by hand. The potentials have no explicit long-range electrostatics. PET-MAD's energies favour large dipoles more than r²SCAN's do, so it probably exaggerates differences between layers. The slab's free faces can set its gap. The melt's height is fixed by an assumed volume for each oxide, which the added thickness mostly repeats.", "note": "This is one small glass. Its step scatters from glass to glass by 0.6 to 1.2 V, depending on the layer, so only the mean of many is a prediction. A state's shares are as the DFT code divides it among the atoms, and another division would give other shares.", "zero_of_the_shifts": "The blank only adds HfO₂ to HfO₂, which should shift nothing, yet its vacuum step lies 0.26 ± 0.05 V from that of the stack with no layer, for an unknown cause. So the zero of these shifts is unsure by about that much, and those from the blank were mostly more negative than the measured ones.", "threshold_shift_of_all_cells_V": {"mean": -0.831, "standard_error": 0.078, "cells": 123, "mean_from_the_stack_with_no_layer": -0.569}, "r2SCAN": {"vacuum_step_hafnia_less_silica_eV": -2.073, "slab_gap_eV": 1.565, "highest_filled_state_shares": {"O": 0.48, "Si": 0.03, "Hf": 0.0, "Ag": 0.49, "Mg": 0.0}, "lowest_empty_state_shares": {"O": 0.36, "Si": 0.04, "Hf": 0.03, "Ag": 0.51, "Mg": 0.06}, "threshold_shift_V": 0.651, "largest_force_left_eV_per_angstrom": 0.088, "dopants": {"Ag": {"effective_coordination_number": 2.59, "oxygen_bond_angstrom": 2.238, "share_of_its_oxygens_on_Si": 0.8, "share_of_its_oxygens_on_Hf": 0.33}, "Mg": {"effective_coordination_number": 3.27, "oxygen_bond_angstrom": 1.955, "share_of_its_oxygens_on_Si": 0.57, "share_of_its_oxygens_on_Hf": 0.43}}, "Si_O_Si_bridges": 41, "oxygens_on_one_Si": 14, "O_O_bonds": 0}, "structure_from_the_learned_potentials": {"cell_angstrom": [10.5, 10.5, 29.0], "elements": "O O Si O O O O O O Si Si O Si Si Si O O O Si O O O Si O O O Si Si O O Si O O O Si O Si O O Si O O O O O Si O Si O Si Si O O Si Si Si O O O O O Si O O O O Si Si O O O O Hf Hf O Hf O O Hf O Hf O O Hf Hf O Hf O Hf O O O O O O Hf O O O O O Hf O Hf O O Hf Hf O O Hf O O O O O O O O O Hf O O O O Hf O O Hf Hf Hf O O Hf O Hf Hf O O O O O Hf O Ag O Mg O O Ag O Ag O Mg Ag Ag Ag", "tags": "1000010001111101010001000001111010010001110111011001110010010001001010101112121211112221212222111111221111212121222121221211221211112222222211221111111111111", "positions_angstrom": [[0.883, 4.071, 10.633], [2.27, 1.735, 8.634], [4.449, 5.534, 6.436], [8.019, 7.15, 5.444], [8.524, 3.012, 6.668], [9.623, 5.623, 10.434], [5.318, 6.712, 5.695], [0.569, 9.319, 8.884], [6.514, 10.289, 7.934], [2.94, 0.802, 9.809], [0.092, 7.41, 17.721], [5.87, 8.732, 10.015], [1.741, 0.798, 12.582], [4.269, 9.724, 13.556], [6.81, 8.898, 8.751], [3.176, 0.199, 13.004], [5.598, 1.404, 6.071], [8.346, 9.033, 9.369], [6.651, 0.181, 6.336], [6.735, 7.722, 7.641], [9.37, 0.597, 8.087], [4.31, 2.586, 14.179], [8.494, 4.187, 7.781], [1.124, 5.967, 8.559], [9.398, 8.479, 7.134], [2.342, 7.92, 7.412], [1.857, 1.486, 7.046], [9.722, 3.927, 10.393], [4.316, 1.182, 10.446], [8.22, 5.34, 17.416], [7.852, 3.186, 12.777], [7.057, 4.287, 8.481], [2.356, 4.536, 14.437], [2.818, 5.676, 6.342], [5.484, 4.293, 8.826], [4.232, 4.975, 12.554], [4.62, 2.615, 6.569], [8.17, 0.663, 5.899], [8.886, 5.684, 7.364], [6.142, 8.274, 11.543], [8.781, 2.519, 17.052], [5.985, 6.675, 11.502], [1.88, 10.378, 6.814], [0.869, 5.968, 17.821], [8.744, 3.086, 11.35], [0.78, 5.691, 10.133], [4.791, 5.529, 8.031], [2.722, 2.967, 14.504], [1.771, 2.258, 13.344], [1.972, 9.331, 8.047], [1.638, 6.504, 7.093], [6.929, 4.525, 12.526], [5.351, 0.136, 14.448], [5.615, 5.163, 11.81], [9.27, 1.555, 6.764], [6.573, 7.714, 6.022], [10.19, 7.632, 16.136], [0.367, 1.914, 6.487], [4.869, 4.063, 5.836], [6.682, 2.016, 13.054], [4.868, 2.918, 8.17], [9.285, 6.987, 6.482], [3.149, 9.836, 9.039], [5.373, 4.396, 10.391], [9.59, 3.572, 8.809], [6.321, 9.27, 5.549], [5.719, 1.777, 14.356], [9.541, 9.507, 8.39], [1.715, 0.816, 10.966], [3.066, 2.214, 6.249], [1.608, 6.48, 11.269], [0.346, 6.641, 6.091], [5.056, 3.851, 19.427], [8.374, 4.776, 19.315], [10.19, 0.189, 19.925], [3.148, 0.718, 22.019], [6.714, 0.469, 19.92], [8.398, 9.809, 21.54], [6.95, 1.649, 17.621], [6.647, 7.404, 23.554], [9.985, 1.612, 18.396], [6.067, 10.311, 17.46], [3.614, 10.28, 17.548], [4.91, 10.144, 19.283], [10.148, 5.965, 22.03], [3.144, 4.591, 23.504], [8.401, 3.3, 23.127], [3.668, 8.775, 14.732], [4.899, 8.552, 23.124], [6.542, 5.702, 19.913], [1.399, 7.081, 21.738], [4.897, 1.836, 21.734], [4.898, 7.083, 21.736], [3.146, 9.841, 23.487], [3.519, 8.617, 19.632], [8.092, 9.388, 19.449], [4.84, 5.124, 18.064], [3.194, 0.722, 19.912], [8.84, 3.183, 13.982], [3.123, 5.865, 19.94], [10.146, 7.403, 23.553], [3.148, 5.964, 22.03], [10.205, 3.402, 19.243], [1.341, 4.8, 19.407], [1.132, 8.51, 18.18], [10.068, 5.799, 19.998], [6.647, 5.968, 22.028], [3.04, 1.751, 17.745], [10.152, 2.151, 23.547], [9.097, 7.824, 18.396], [8.398, 8.555, 23.125], [4.982, 2.047, 18.37], [8.403, 4.56, 21.548], [1.402, 1.835, 21.728], [1.394, 9.807, 21.54], [7.048, 3.202, 19.106], [6.65, 9.847, 23.496], [4.296, 7.506, 17.261], [4.904, 9.808, 21.541], [10.153, 4.593, 23.505], [1.754, 9.82, 19.433], [3.148, 2.148, 23.554], [6.681, 8.106, 15.816], [8.404, 5.772, 14.807], [4.894, 4.557, 21.548], [4.898, 3.3, 23.129], [6.4, 2.193, 15.757], [6.649, 4.594, 23.498], [4.724, 6.948, 19.117], [5.021, 9.041, 16.293], [8.223, 6.983, 16.229], [2.782, 3.386, 18.961], [8.397, 7.084, 21.736], [10.15, 0.716, 22.021], [6.648, 2.154, 23.55], [1.398, 8.551, 23.125], [6.648, 0.718, 22.022], [3.151, 7.401, 23.556], [10.148, 9.845, 23.496], [8.4, 1.835, 21.734], [1.242, 0.857, 17.996], [6.26, 8.431, 19.332], [1.401, 3.3, 23.126], [1.398, 4.556, 21.545], [1.551, 8.319, 15.159], [4.909, 8.868, 12.397], [8.544, 3.964, 15.686], [7.542, 8.6, 12.201], [0.633, 10.261, 13.153], [4.112, 2.787, 11.718], [8.487, 0.247, 18.046], [9.181, 9.718, 12.649], [2.511, 2.402, 15.996], [2.37, 5.204, 12.599], [8.567, 6.635, 12.787], [3.154, 5.8, 16.153], [1.064, 8.373, 12.106]]}, "structure_after_r2SCAN": {"cell_angstrom": [10.5, 10.5, 29.0], "elements": "O O Si O O O O O O Si Si O Si Si Si O O O Si O O O Si O O O Si Si O O Si O O O Si O Si O O Si O O O O O Si O Si O Si Si O O Si Si Si O O O O O Si O O O O Si Si O O O O Hf Hf O Hf O O Hf O Hf O O Hf Hf O Hf O Hf O O O O O O Hf O O O O O Hf O Hf O O Hf Hf O O Hf O O O O O O O O O Hf O O O O Hf O O Hf Hf Hf O O Hf O Hf Hf O O O O O Hf O Ag O Mg O O Ag O Ag O Mg Ag Ag Ag", "tags": "1000010001111101010001000001111010010001110111011001110010010001001010101112121211112221212222111111221111212121222121221211221211112222222211221111111111111", "positions_angstrom": [[0.99, 3.996, 10.519], [2.27, 1.735, 8.634], [4.449, 5.534, 6.436], [8.019, 7.15, 5.444], [8.524, 3.012, 6.668], [9.728, 5.565, 10.511], [5.318, 6.712, 5.695], [0.569, 9.319, 8.884], [6.514, 10.289, 7.934], [2.937, 0.798, 9.802], [0.235, 7.3, 17.615], [5.868, 8.687, 10.011], [1.775, 0.687, 12.541], [4.283, 9.528, 13.449], [6.81, 8.898, 8.751], [3.188, -0.009, 12.889], [5.598, 1.404, 6.071], [8.344, 9.032, 9.373], [6.651, 0.181, 6.336], [6.735, 7.722, 7.641], [9.37, 0.597, 8.087], [4.448, 2.458, 13.997], [8.494, 4.187, 7.781], [1.124, 5.967, 8.559], [9.398, 8.479, 7.134], [2.342, 7.92, 7.412], [1.857, 1.486, 7.046], [9.826, 3.873, 10.38], [4.289, 1.218, 10.462], [8.384, 5.242, 17.3], [7.983, 3.046, 12.725], [7.057, 4.287, 8.481], [2.547, 4.437, 14.342], [2.818, 5.676, 6.342], [5.484, 4.293, 8.826], [4.527, 5.256, 12.648], [4.62, 2.615, 6.569], [8.17, 0.663, 5.899], [8.886, 5.684, 7.364], [6.211, 8.246, 11.528], [8.904, 2.432, 16.948], [6.498, 6.644, 11.463], [1.88, 10.378, 6.814], [1.007, 5.856, 17.728], [8.914, 2.964, 11.336], [0.872, 5.629, 10.136], [4.791, 5.529, 8.031], [2.881, 2.86, 14.39], [1.867, 2.118, 13.332], [1.972, 9.331, 8.047], [1.638, 6.504, 7.093], [7.064, 4.37, 12.459], [5.403, -0.037, 14.271], [5.854, 5.205, 11.793], [9.27, 1.555, 6.764], [6.573, 7.714, 6.022], [10.33, 7.513, 16.027], [0.367, 1.914, 6.487], [4.869, 4.063, 5.836], [6.834, 1.846, 12.951], [4.868, 2.918, 8.17], [9.285, 6.987, 6.482], [3.149, 9.836, 9.039], [5.371, 4.487, 10.394], [9.59, 3.572, 8.809], [6.321, 9.27, 5.549], [5.828, 1.594, 14.203], [9.541, 9.507, 8.39], [1.698, 0.765, 10.936], [3.066, 2.214, 6.249], [1.722, 6.429, 11.257], [0.346, 6.641, 6.091], [5.203, 3.738, 19.314], [8.532, 4.635, 19.197], [10.328, 0.065, 19.806], [3.296, 0.575, 21.911], [6.865, 0.35, 19.816], [8.546, 9.666, 21.432], [7.085, 1.525, 17.497], [6.794, 7.261, 23.446], [10.124, 1.496, 18.274], [6.223, 10.158, 17.391], [3.769, 10.166, 17.455], [5.06, 10.008, 19.183], [10.295, 5.822, 21.922], [3.292, 4.448, 23.396], [8.549, 3.158, 23.019], [3.727, 8.637, 14.692], [5.047, 8.409, 23.016], [6.68, 5.56, 19.805], [1.547, 6.938, 21.63], [5.044, 1.693, 21.626], [5.046, 6.94, 21.628], [3.294, 9.699, 23.379], [3.66, 8.488, 19.529], [8.242, 9.29, 19.341], [4.996, 5.003, 17.935], [3.336, 0.592, 19.805], [8.934, 3.034, 13.963], [3.284, 5.726, 19.832], [10.294, 7.26, 23.445], [3.296, 5.822, 21.922], [10.345, 3.284, 19.127], [1.496, 4.682, 19.297], [1.288, 8.408, 18.033], [10.216, 5.679, 19.891], [6.795, 5.825, 21.92], [3.202, 1.638, 17.648], [10.3, 2.008, 23.439], [9.25, 7.732, 18.29], [8.546, 8.412, 23.017], [5.135, 1.931, 18.275], [8.551, 4.417, 21.44], [1.55, 1.692, 21.62], [1.541, 9.664, 21.432], [7.194, 3.084, 18.99], [6.798, 9.704, 23.388], [4.526, 7.424, 17.184], [5.051, 9.665, 21.433], [10.3, 4.45, 23.397], [1.898, 9.701, 19.308], [3.296, 2.005, 23.446], [6.834, 8.021, 15.671], [8.586, 5.72, 14.657], [5.041, 4.414, 21.44], [5.045, 3.158, 23.021], [6.453, 1.952, 15.643], [6.796, 4.451, 23.39], [4.889, 6.839, 19.031], [5.178, 8.95, 16.166], [8.364, 6.89, 16.101], [2.921, 3.262, 18.86], [8.544, 6.941, 21.628], [10.298, 0.573, 21.913], [6.796, 2.011, 23.442], [1.546, 8.408, 23.017], [6.796, 0.575, 21.914], [3.298, 7.258, 23.448], [10.295, 9.702, 23.388], [8.547, 1.692, 21.626], [1.391, 0.765, 17.893], [6.422, 8.302, 19.269], [1.548, 3.157, 23.018], [1.546, 4.413, 21.437], [1.663, 8.13, 15.046], [4.833, 8.524, 12.349], [8.757, 3.918, 15.608], [7.408, 8.907, 12.308], [0.649, 10.184, 13.131], [4.126, 2.914, 11.654], [8.631, 0.146, 17.93], [9.208, 9.717, 12.622], [2.729, 2.319, 15.899], [2.674, 5.415, 12.663], [8.756, 6.842, 12.743], [3.542, 5.589, 16.036], [1.032, 8.279, 12.085]]}, "run_times": ["melt and quench of 2 cells with the learned potential PET-MAD, 64 runs (157 atoms): 2,581 to 6,597 s each on 4 vCPUs (AMD EPYC, Intel Xeon).", "r²SCAN relaxation, 125 runs (157 atoms): 120 to 1,118 s each on 16 vCPUs (AMD EPYC, Intel Xeon).", "HSE06 single point, 4 runs (157 atoms): 373 to 488 s each on 16 vCPUs (AMD EPYC)."]}